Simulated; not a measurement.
{"formula": "La2Ag3AuZn4", "space_group": "P-4m2", "property": "Mössbauer parameters", "of": {"nucleus": "197Au"}, "method": {"name": "r²SCAN", "program": "dft", "known_error": "Those of linear gold(I) were 11 to 38% too small, and those of square-planar gold(III) up to 1.9 mm/s off, most of all where the measured one is near zero."}, "notes": ["Spin–orbit coupling is left out, which can move the gradients at and beside Au. In our tests it moved some heavy elements' by next to nothing, and Bi's in Bi₂Se₃ by over half.", "The line was fitted to shifts from −1.47 to +2.45 mm/s, so one outside that range may be further off."], "caution": "The crystal's structure or ground state is in some doubt; see the notes after the results.", "values": {"sites": {"Au": {"isomer_shift_mm_per_s": null, "quadrupole_splitting_mm_per_s": 0.92, "Vzz_1e21_V_per_m2": 8.65, "asymmetry": 0, "Vzz_axis": "along c"}}}, "structure": {"cell": {"a": 4.56, "c": 10.053}, "sites": [["La", "2g", 0, 0.5, 0.2483], ["Ag", "1a", 0, 0, 0], ["Ag", "2g", 0, 0.5, 0.6237], ["Au", "1b", 0.5, 0.5, 0], ["Zn", "1c", 0.5, 0.5, 0.5], ["Zn", "1d", 0, 0, 0.5], ["Zn", "2g", 0, 0.5, 0.875]], "relaxed_in": "r²SCAN", "starting_structure": "a calculated one from the Alexandria database"}, "ground_state": {"method": "r²SCAN", "program": "dft", "energy_above_hull_meV_per_atom": 63, "magnetic_order": "none"}, "notes_on_the_results": {"notes": ["The parameters are for atoms at rest. Velocities are for the γ ray of 77.3 keV. The splitting has the sign of eQVzz, for the ground level's tabulated quadrupole moment Q of +547 mb (Stone, IAEA, INDC(NDS)-0833, 2021).", "At Au the isomer shift comes out as +4.53 mm/s.", "At Au, a coarser mesh of k-points changes the quadrupole splitting by 0.05 mm/s.", "By Löwdin's projections in the DFT code, Au's d orbitals hold 9.72 electrons, and dxy + dx²−y² − (dxz + dyz)/2 − dz² is +0.01, with z along the axis of Vzz. These counts move charge from anions to cations, so they compare only between sites with like neighbours, and to about 0.03 electron. A positive imbalance makes Vzz more positive, but uneven p orbitals, which aren't counted, often outweigh it.", "The isomer shift is against a source in Pt, from the density at the nucleus by a straight line that is fitted to the measured shifts of 12 sites. It misses those by nearly a fifth of their range, so the shift isn't given as a value.", "The remaining notes are on the crystal's structure and ground state.", "The crystal's relaxation moved far from the starting structure."]}, "run_times": {"this_property": ["r²SCAN single point with electric field gradients (10 atoms, 1,960 k-points): 3.3 min on 4 vCPUs (Intel Xeon).", "r²SCAN single point with electric field gradients on a coarser k-mesh as a check (10 atoms, 968 k-points): 57 s on 4 vCPUs (Intel Xeon).", "r²SCAN single point (10 atoms, 432 k-points): 41 s on 4 vCPUs (AMD EPYC).", "Together these used 20 vCPU-minutes."]}}